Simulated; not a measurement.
{"film": "amorphous In–Ga–Zn oxide (In:Ga:Zn = 1:4:1)", "defect": "one H in an oxygen vacancy", "method": "Plane-wave PAW DFT in VASP 6.6.1, with the potentials In_d, Ga_d_GW, Zn, O and H, at 450 eV, in a periodic amorphous cell of about 72 metal atoms, made self-consistent at the one k-point (¼, ¼, ¼). Each run begins with a rough one in PBEsol, which in a charged cell gives a BRMIX warning, as it starts from neutral atoms. Every run is a single point at a structure that r²SCAN relaxed in our DFT code, in a cell that a learned potential had quenched. A defect's structure is a minimum from a search about one site. It needn't be the lowest there, nor its charge the stable one. The cell has one defect for about 100 O, and a uniform background cancels any charge. Its O are matched to the perfect film's by the least movement, which also names any vacant site, and a distance from the defect is from the nearest of that site and its H. r²SCAN and LAK are meta-GGAs, and HSE06 is a screened hybrid. A hyperfine coupling, as ESR or ENDOR sees it, is between the cell's one unpaired electron and a nucleus, with the atoms at rest, scalar relativity and no spin–orbit coupling. It has an isotropic (Fermi contact) part and a dipolar one, and its principal values include both. The core's polarisation is included for O, and left out for the metals. The nuclear g-factors are 5.586 for ¹H, −0.758 for ¹⁷O, 1.231 for ¹¹⁵In, 1.344 for ⁶⁹Ga and 0.350 for ⁶⁷Zn, from PySCF's table. An atom's spin is that within its own sphere, so the atoms' spins add up to less than one, and H's small sphere holds only about 37% of a neutral H atom's. The spread is the share of the atoms over which the spin lies, by the participation ratio of their spins' sizes. The pattern's standard deviation is that in field of all the ESR lines together, resolved splittings included, from the couplings of all the cell's In, Ga and H, taken as those isotopes, over all directions, at a g of 2 and in a much greater field. It isn't one line's width, and where one nucleus gives most of it, ESR may see separate lines. In, Ga and Zn count as bonded to O within 2.65, 2.35 and 2.5 Å, and to H within 2.45, 2.2 and 2.25, and H to O within 1.3.", "film's_making": "The film is modelled by 8 cubic, periodic and stoichiometric cells of 174 atoms, with no surface and no hydrogen of their own. A learned potential cooled each from a melt, at 10 K/ps from 1,900 to 700 K, at no pressure. r²SCAN relaxed the cells to zero pressure, though a cube keeps a shear stress of about 1 GPa, and aged them: it put a vacancy (neutral, and +2) or a proton at each O, or a hydride beside each metal atom, relaxed, undid that and relaxed again, and kept any form that was over 0.04 eV lower with no O–O or metal–metal bond. A wider search can still find lower ones. A sputtered or ALD film isn't made so, and its structure may differ.", "known_errors": "Such a form is almost never the stable one, and many sites have none. Of about 2,100, 99% lay over the mean of the two neighbouring charges in HSE06, and a neutral H atom by 1.7 to 3.2 eV. In eight small radicals in r²SCAN, each element's largest principal values were on average within 3% of those of PySCF with all electrons. In another, whose spin lies in a p orbital of O, r²SCAN's isotropic part there was 50% too large, and HSE06's 4%. At a Zn with spin in its d shell, the core's term that is left out can exceed the isotropic coupling. In six defects' cells in r²SCAN, four k-points moved the largest isotropic coupling by at most 3%, though in three the gap closed, so a larger cell, which wasn't tried, might not hold the electron so. LAK's and HSE06's values are at r²SCAN's structure, and would differ at their own. No second code has repeated a film.", "lab_check": "Against the largest principal values at ten nuclei, of interstitial Zn in ZnSe, H in CaF₂, muonium in MgO and the radicals ZnH, GaO and InO, HSE06's median miss was 5%, with eight within 30%, which passes our bars of 15% and three quarters. r²SCAN's was 5%, and LAK's 6%. But the only Ga and In among them, in GaO and InO, were 46 and 68% too small in HSE06, 30 and 44% in r²SCAN, and 10 and 12% in LAK. We found no measured coupling of a vacancy, or in a film.", "series": "Hyperfine couplings: single H atoms in oxygen vacancies in amorphous In–Ga–Zn oxide (In:Ga:Zn = 1:4:1)", "cell": {"name": "cell 1, site 78", "atoms_with_no_defect": "In12 Ga48 Zn12 O102", "side_Å": 12.91, "film's_density_g/cm³": 5.53}, "charge": "0", "hydrogen_is": "H on metal", "metals_about_the_vacant_site_in_the_perfect_film": "InGa2", "atoms_within_4_Å_of_the_defect_or_described_below,_by_their_numbers_in_this_cell,_xyz_in_Å": "the vacant site: 0.08 0.36 0.30; H 173: 0.00 0.00 0.00; Ga 39: 1.35 -0.70 0.63; Ga 17: 0.00 2.12 1.06; In 11: -2.15 -0.44 -0.17; O 130: -1.81 1.69 1.23; O 101: 1.56 -1.89 -0.84; O 72: 0.65 -1.56 2.16; O 165: -1.56 -2.12 -1.19; O 83: 0.30 3.24 -0.37; O 99: 3.00 0.20 0.90; Zn 65: 1.06 -1.33 -2.64; O 89: -0.39 -0.17 -3.12; O 138: -2.44 -0.91 1.81; O 142: -2.74 1.14 -1.35; Ga 21: -1.10 -1.51 2.90; O 143: 2.67 1.72 -1.62; O 85: -0.02 3.04 2.68; Ga 28: 1.99 3.38 -1.05; Ga 30: 3.88 0.68 -0.74; O 155: 2.08 0.76 3.71; Ga 14: -1.23 -3.76 -0.38; O 118: -0.53 -3.75 1.27; In 9: -0.70 5.11 -0.69; In 10: 0.67 5.03 3.01", "about_this_form": ["In r²SCAN this form's highest filled level lies over the conduction edge or within 0.3 eV of it, so in a larger cell the band may take its electrons."], "electrons": "one more than O²⁻, OH⁻, H⁻ and H₂ need", "spin's_spread": {"r²SCAN": 0.025, "LAK": 0.025, "HSE06": 0.023}, "atom_with_the_most_spin_in_its_sphere": {"r²SCAN": "Ga 17", "LAK": "Ga 17", "HSE06": "Ga 17"}, "nuclei,_which_are_any_H_and_the_atoms_with_the_most_spin_or_contact_density": [{"nucleus": "¹H of atom 173", "neighbours_(and_how_many_O_each_metal_has)": "Ga at 1.64 Å (3 O), In at 2.20 Å (5 O); nearest O at 2.59 and 2.75 Å", "spin_in_s,_p_and_d": {"r²SCAN": "0.027 0.001 0.000", "LAK": "0.026 0.002 0.000", "HSE06": "0.025 0.001 0.000"}, "isotropic_coupling_MHz": {"r²SCAN": 109, "LAK": 106, "HSE06": 98}, "principal_values_MHz": {"r²SCAN": [103, 105, 119], "LAK": [99, 101, 116], "HSE06": [92, 94, 110]}}, {"nucleus": "⁶⁹Ga of atom 17", "neighbours": "O at 1.84, 1.86 and 1.87 Å; nearest metal Zn at 2.92 Å", "from_the_defect_Å": 1.92, "in_the_perfect_film": "O at 1.82, 1.84, 1.84 and 1.85 Å; nearest metal Zn at 2.92 Å", "moved_from_there_Å": 0.28, "spin_in_s,_p_and_d": {"r²SCAN": "0.150 0.121 0.001", "LAK": "0.158 0.123 0.000", "HSE06": "0.158 0.124 0.005"}, "isotropic_coupling_MHz": {"r²SCAN": 2972, "LAK": 3144, "HSE06": 3087}, "principal_values_MHz": {"r²SCAN": [2898, 2899, 3119], "LAK": [3063, 3064, 3303], "HSE06": [3010, 3011, 3241]}}, {"nucleus": "¹⁷O of atom 85", "neighbours_(and_how_many_O_each_metal_has)": "Ga at 1.86 Å (3 O), Zn at 2.00 Å (4 O), Zn at 2.05 Å (5 O), In at 2.13 Å (5 O)", "from_the_defect_Å": 3.58, "in_the_perfect_film": "Ga at 1.84 Å (4 O), Zn at 1.99 Å (4 O), In at 2.15 Å (5 O), Zn at 2.17 Å (5 O)", "moved_from_there_Å": 0.3, "spin_in_s,_p_and_d": {"r²SCAN": "0.008 0.042 0.000", "LAK": "0.008 0.048 0.000", "HSE06": "0.008 0.042 0.000"}, "isotropic_coupling_MHz": {"r²SCAN": -73.3, "LAK": -72.5, "HSE06": -74.8}, "principal_values_MHz": {"r²SCAN": [-64.3, -64.7, -90.9], "LAK": [-63.3, -63.4, -90.8], "HSE06": [-65.3, -66.0, -93.0]}}, {"nucleus": "¹⁷O of atom 83", "neighbours_(and_how_many_O_each_metal_has)": "Ga at 1.83 Å (4 O), Ga at 1.84 Å (3 O), In at 2.15 Å (5 O)", "from_the_defect_Å": 2.96, "in_the_perfect_film": "Ga at 1.82 Å (4 O), Ga at 1.82 Å (4 O), In at 2.14 Å (5 O)", "moved_from_there_Å": 0.03, "spin_in_s,_p_and_d": {"r²SCAN": "0.007 0.039 0.000", "LAK": "0.007 0.045 0.000", "HSE06": "0.008 0.039 0.000"}, "isotropic_coupling_MHz": {"r²SCAN": -68.0, "LAK": -68.4, "HSE06": -70.5}, "principal_values_MHz": {"r²SCAN": [-59.2, -59.9, -84.8], "LAK": [-59.6, -60.1, -85.6], "HSE06": [-61.6, -62.3, -87.6]}}, {"nucleus": "¹¹⁵In of atom 11", "neighbours": "O at 2.05, 2.06, 2.06, 2.27 and 2.57 Å; H at 2.20 Å; nearest metal Ga at 3.18 Å", "from_the_defect_Å": 2.2, "in_the_perfect_film": "O at 2.05, 2.06, 2.07, 2.21 and 2.46 Å; nearest metal Ga at 3.18 Å", "moved_from_there_Å": 0.21, "spin_in_s,_p_and_d": {"r²SCAN": "0.009 0.009 0.003", "LAK": "0.008 0.009 0.003", "HSE06": "0.010 0.009 0.003"}, "isotropic_coupling_MHz": {"r²SCAN": 278, "LAK": 240, "HSE06": 267}, "principal_values_MHz": {"r²SCAN": [267, 267, 301], "LAK": [228, 228, 264], "HSE06": [255, 255, 291]}}, {"nucleus": "¹¹⁵In of atom 9", "neighbours": "O at 2.09, 2.11, 2.15, 2.23 and 2.25 Å; nearest metal Zn at 3.19 Å", "from_the_defect_Å": 4.91, "in_the_perfect_film": "O at 2.09, 2.11, 2.14, 2.22 and 2.25 Å; nearest metal Zn at 3.17 Å", "moved_from_there_Å": 0.03, "spin_in_s,_p_and_d": {"r²SCAN": "0.008 0.001 0.002", "LAK": "0.007 0.002 0.002", "HSE06": "0.007 0.002 0.002"}, "isotropic_coupling_MHz": {"r²SCAN": 253, "LAK": 197, "HSE06": 208}, "principal_values_MHz": {"r²SCAN": [250, 251, 258], "LAK": [193, 194, 203], "HSE06": [204, 205, 214]}}, {"nucleus": "¹¹⁵In of atom 10", "neighbours": "O at 2.02, 2.11, 2.13, 2.15 and 2.29 Å; nearest metal Ga at 2.91 Å", "from_the_defect_Å": 5.43, "in_the_perfect_film": "O at 2.02, 2.13, 2.15, 2.15 and 2.24 Å; nearest metal Ga at 2.90 Å", "moved_from_there_Å": 0.17, "spin_in_s,_p_and_d": {"r²SCAN": "0.007 0.002 0.001", "LAK": "0.006 0.001 0.001", "HSE06": "0.006 0.002 0.001"}, "isotropic_coupling_MHz": {"r²SCAN": 228, "LAK": 173, "HSE06": 181}, "principal_values_MHz": {"r²SCAN": [225, 226, 233], "LAK": [170, 170, 178], "HSE06": [178, 178, 187]}}], "ESR_pattern's_standard_deviation_mT": {"whole": {"r²SCAN": 128.2, "LAK": 131.7, "HSE06": 130.4}, "without_the_nucleus_that_adds_most": {"r²SCAN": 48.4, "LAK": 39.4, "HSE06": 42.1}}, "run_times": ["r²SCAN single point with spin, and hyperfine couplings, in VASP (174 atoms): 2,134 s on 16 vCPUs (Intel Xeon).", "LAK single point with spin, and hyperfine couplings, in VASP (174 atoms): 2,798 s on 16 vCPUs (AMD EPYC).", "HSE06 single point with spin, and hyperfine couplings, in VASP (174 atoms): 4,228 s on 32 vCPUs (Intel Xeon)."]}